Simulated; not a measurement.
{"formula": "Rb2BaAcF8", "space_group": "I-4m2", "property": "plasma frequency and Fermi velocity", "method": {"name": "r²SCAN", "program": "The DFT code and BoltzTraP2 26.3.1", "known_error": "In our tests on 28 metals, its plasma frequencies missed the measured ones by 13% in the median and were mostly too high, most of all in the magnets Fe and FeSn, at 1.7 and 2.6 times the measured."}, "notes": ["BoltzTraP2 interpolated the bands from 210 irreducible k-points. The sums over the Fermi surface are at 300 K, without spin–orbit coupling. The plasma frequency is Drude's, unscreened. All electrons are taken to have one mean free path λ, which isn't calculated. Correlations that make electrons heavier are left out.", "These are the figures of the magnetic order that is given, and can change much with that order.", "The remaining notes are on the crystal's structure and ground state.", "r²SCAN can give a metal moments that are too large, or that the real one lacks, and can choose the wrong order."], "caution": "Some of these results are doubtful; see the notes after them.", "values": {"plasma_frequency_eV": 0.41, "rms_fermi_velocity_1e5_m_per_s": 0.3, "resistivity_times_mean_free_path_1e-16_ohm_m2": 97.4, "lowest_plasma_frequency_eV": 0.15, "highest_plasma_frequency_eV": 0.5, "resistivity_times_mean_free_path_along_best_axis_1e-16_ohm_m2": 69.6, "resistivity_times_mean_free_path_along_worst_axis_1e-16_ohm_m2": 487, "spin_polarisation_of_current_percent": -100}, "structure": {"cell": {"a": 6.304, "c": 12.417}, "sites": [["Rb", "2a", 0, 0, 0], ["Rb", "2c", 0, 0.5, 0.25], ["Ba", "2b", 0, 0, 0.5], ["Ac", "2d", 0, 0.5, 0.75], ["F", "16j", 0.2147, 0.2606, 0.6301]], "relaxed_in": "r²SCAN", "starting_structure": "a calculated one from the Alexandria database"}, "ground_state": {"method": "r²SCAN", "program": "dft", "energy_above_hull_meV_per_atom": 81, "magnetic_order": "ferromagnetic", "kind_of_order_is_decided_in_this_method": false}, "notes_on_the_results": {"notes": ["The plasma frequency is 0.50 eV in the ab plane and 0.15 along c, with a root mean square of 0.41.", "The resistivity times λ is 69.6 × 10⁻¹⁶ Ω m² in the ab plane and 487 along c, with a harmonic mean of 97.4.", "The mean plasma frequency is 0.00 eV for the majority spin and 0.41 eV for the minority spin, which add in squares. In these sums the two spins have 0.00 and 1.47 states per eV and atom. With one relaxation time, the current's spin polarisation is 100%, in favour of the minority spin.", "A plasma frequency under 0.2 eV may be mostly the k-mesh's noise.", "The remaining notes are on the crystal's structure and ground state.", "The magnetic order is undecided, since a rougher run with opposed spins, which are slight within the atomic spheres, ended near or below parallel spins and wasn't followed up.", "The ground state's Fermi level lies less than 0.1 eV below a gap of about 7.3 eV, with 1 hole between them for every 12 atoms. The crystal's carriers and moments are those of holes in its anions' p bands. A functional without exact exchange spreads such holes too far, and so can a hybrid on the same symmetric structure. A real crystal would probably trap them, on single anions or in bonds between two, and not be a magnetic metal.", "Spin–orbit coupling takes the ground state's density of states at the Fermi level from 1.17 to 0.94 per eV per atom. So large a change may come from a sharp peak, and is then unreliable."]}, "run_times": {"this_property": ["r²SCAN single point with band energies, 5 runs (12 atoms, 392 k-points, spin-polarised): from 54 s (bands at 38 k-points) to 3.3 min (bands at 210 k-points) on 16 vCPUs (Intel Xeon), summing to 9.7 min.", "BoltzTraP2, band interpolation and Boltzmann transport, 3 runs (12 atoms, 18 bands): from 5 s (210 irreducible k-points) to 7 s (89 irreducible k-points) on 4 vCPUs (AMD EPYC), summing to 19 s.", "Together these used 2.6 vCPU-hours."]}}